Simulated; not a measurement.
{"formula": "ZnFeF5·2H2O", "space_group": "Imma", "property": "band gap", "method": {"name": "HSE06, without phonons or spin–orbit coupling", "program": "dft", "known_error": "In our tests on 44 magnetic insulators of 3d metals, HSE06 missed the measured gap, mostly an edge of absorption, by 0.7 eV on average, and was usually too wide."}, "notes": ["Excitations within a partly filled d shell can absorb light far below this gap.", "Coordinates of k are in the reciprocal axes of the conventional cell.", "The remaining notes are on the crystal's structure and ground state.", "A measured crystal that otherwise matches it is reported with a distortion to a lower symmetry, which the calculated one lacks.", "r²SCAN+U can choose the wrong magnetic order, or give one to a crystal that really has none."], "structure": {"cell": {"a": 7.489, "b": 10.811, "c": 6.45}, "sites": [["Zn", "4a", 0, 0, 0], ["Fe", "4c", 0.25, 0.25, 0.25], ["O", "8h", 0, 0.0565, 0.7012], ["H", "16j", 0.1044, 0.0836, 0.6239], ["F", "4e", 0, 0.25, 0.3334], ["F", "16j", 0.2058, 0.1233, 0.0451]], "relaxed_in": "r²SCAN+U (U = 2.5 eV on Fe)", "starting_structure": "a measured one from the Crystallography Open Database"}, "values": {"band_gap_eV": 4.74, "gap_type": "direct", "valence_top_at": "zone-boundary point k = (0.5, 0, 0.5)", "conduction_bottom_at": "zone-boundary point k = (0.5, 0, 0.5)", "least_direct_gap_eV": 4.74, "sizes_of_the_largest_moments_within_atomic_spheres_μB": {"Fe": 4.12}}, "measured": ["Measured on ZnFeF5(H2O)2 (phase not stated): ordered moment 3.78 μB (for Fe, 1.5 K, Fe3+, neutron powder diffraction)."], "ground_state": {"method": "r²SCAN+U", "program": "dft", "energy_above_hull_meV_per_atom": 0, "band_gap_eV": 3.28, "magnetic_order": "antiferromagnetic"}, "notes_on_the_results": {"notes": ["The remaining notes are on the crystal's structure and ground state.", "The crystal's relaxation began in space group Imm2 with 26 atoms in the primitive cell, and ended within 0.03 Å of the higher symmetry of space group Imma."]}, "run_times": {"this_property": ["HSE06 single point with band energies (26 atoms, 3×3×3 k-mesh, bands at 5 k-points, spin-polarised): 76 s on 16 vCPUs (AMD EPYC)."]}}